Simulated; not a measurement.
{"formula": "Ni3Mo2O8(SeO3)", "space_group": "P-1", "property": "band gap and magnetic moments under pressure", "method": {"name": "r²SCAN+U (U = 2.4 eV on Ni and 2.7 eV on Mo), from cells of slightly less and more volume with the shape and atoms relaxed, at 0 K", "program": "dft", "known_error": "In our tests of r²SCAN on nine mostly stiff crystals without moments, the gap's dE/d ln V was on average 1.0 eV from the measured one and its dE/dP 7 meV per GPa, though a soft crystal's error per GPa can be many times that, and those tests say nothing of a magnet's slopes."}, "notes": ["The remaining notes are on the crystal's structure and ground state.", "In our tests on oxides of divalent Mn or Ni, the gap in r²SCAN with a U was mostly too narrow, by up to 1.8 eV.", "r²SCAN+U can choose the wrong magnetic order, or give one to a crystal that really has none."], "caution": "Some of these results are doubtful; see the notes after them.", "structure": {"cell": {"a": 6.47, "b": 6.474, "c": 9.998, "alpha": 74.05, "beta": 86.36, "gamma": 84.83}, "sites": [["Ni", "2i", 0.037, 0.3052, 0.1268], ["Ni", "2i", 0.2281, 0.6858, 0.6135], ["Ni", "2i", 0.3317, 0.322, 0.8699], ["Mo", "2i", 0.1126, 0.711, 0.2331], ["Mo", "2i", 0.2146, 0.2842, 0.4993], ["Se", "2i", 0.4679, 0.8559, 0.8196], ["O", "2i", 0.0108, 0.3621, 0.9124], ["O", "2i", 0.066, 0.9871, 0.1908], ["O", "2i", 0.086, 0.3432, 0.3248], ["O", "2i", 0.1248, 0.6506, 0.4343], ["O", "2i", 0.203, 0.0079, 0.557], ["O", "2i", 0.2177, 0.3515, 0.6736], ["O", "2i", 0.2837, 0.6668, 0.816], ["O", "2i", 0.3317, 0.9944, 0.9163], ["O", "2i", 0.3543, 0.3084, 0.0713], ["O", "2i", 0.3736, 0.6702, 0.1951], ["O", "2i", 0.4706, 0.3191, 0.4436]], "relaxed_in": "r²SCAN+U (U = 2.4 eV on Ni and 2.7 eV on Mo)", "starting_structure": "a measured one from the Crystallography Open Database"}, "values": {"gap_slope_with_pressure_meV_per_GPa": -6.3, "gap_slope_with_log_volume_eV": 0.77, "least_direct_gap_slope_with_log_volume_eV": 0.96, "log_moment_slope_with_log_volume": -0.03, "hydrostatic_bulk_modulus_GPa": 123}, "ground_state": {"method": "r²SCAN+U", "program": "dft", "energy_above_hull_meV_per_atom": 0, "band_gap_eV": 2.65, "magnetic_order": "ferromagnetic", "kind_of_order_is_decided_in_this_method": false}, "notes_on_the_results": {"notes": ["With 2% less and more volume (steps of 0.02 in ln V), and the shape and atoms relaxed, in the same magnetic order, the pressure changes by +2.57 and −2.33 GPa, which is a bulk modulus of 123 GPa. Each 1% of volume changes a by 0.32%, b by 0.34% and c by 0.29%, and the angles too.", "The r²SCAN+U gap changes by −16 meV when squeezed and by +15 meV when stretched, so dE/d ln V is 0.77 eV and dE/dP is −6.3 meV per GPa.", "The least direct gap changes by −18 meV when squeezed and by +21 meV when stretched, so its dE/d ln V is 0.96 eV and its dE/dP is −7.9 meV per GPa.", "The integral of the spin density's size, which is 0.36 μB per atom, changes by +0.05% when squeezed and by −0.05% when stretched, so d ln m/d ln V is −0.03. The net moment doesn't change.", "A slope of under 1 eV in the volume is within the method's error, so even its sign is unsure.", "The remaining notes are on the crystal's structure and ground state.", "The magnetic order is undecided, since the lowest states are too close to rank with confidence.", "The gap depends on the order: in r²SCAN+U and on the same k-points, another state, with opposed spins and no net moment, has a gap that is 0.14 eV wider."]}, "run_times": {"this_property": ["r²SCAN+U relaxation in a fixed cell, 9 runs (34 atoms, 108 k-points, spin-polarised): from 1.9 min (3 steps) to 4.2 min (6 steps) on 16 vCPUs (AMD EPYC), summing to 30 min.", "r²SCAN+U single point with band energies, 3 runs (34 atoms, 108 k-points, bands at 70 k-points, spin-polarised): 89 s to 1.9 min each on 16 vCPUs (AMD EPYC), summing to 5.2 min.", "Together these used 9.3 vCPU-hours."]}}